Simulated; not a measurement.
{"formula": "BaTiO3", "space_group": "P4mm", "property": "point defect", "of": {"defect": "Cr on Ti's site"}, "method": {"name": "HSE06 supercell at one k-point, with the atoms relaxed from where r²SCAN left them after a search in PBEsol, and corrected for its size", "program": "VASP 6.6.1, with our DFT code for the band gap and the permittivities, and pydefect 0.10.1 for the correction", "known_error": "Twelve levels of V to Ni in five semiconductors, none an oxide or halide, lay 0.2 eV too near the valence band on average and up to 0.75; those tests had no relaxation in the hybrid. This method failed a later check on 3d metals on a host atom's site, though it would have passed without the cases in Ge. It missed 10 of 29 measured levels, and we allowed at most a fifth. With each missed one put at a band edge, it was off by 22% of the gap on average, and a guess of mid-gap by 22%. That leaves out 16 more, which it hadn't settled or hadn't been run for. Of the 14 in hosts other than Ge it missed 1, and was off by 9%, against that guess's 22%."}, "notes": ["Charges from +2 to −2 were calculated, in a supercell of 60 atoms whose images lie 9.8 Å apart. There, at one mean-value k-point, away from Γ, VASP relaxed 28 defect structures with PBEsol, and then, with r²SCAN, the best at each charge that the defect held. A relaxation stops, often at its first step in the second functional, once it is predicted to gain under 4 meV more in the first or 8 meV in the second, and that gain is counted. One that runs out of steps may have up to 50 meV left. The size correction (after Kumagai and Oba) uses a static permittivity taken as 21 to over 200 by axis. In our DFT code's perturbation theory with r²SCAN a polar vibration is imaginary, at 129i cm⁻¹, so the crystal has no static permittivity of its own, and that vibration is taken as real and very soft.", "Only the nearest neighbours are listed, so longer bonds may be left out.", "The remaining notes are on the crystal's structure and ground state.", "The gap in r²SCAN is typically 20 to 30% too narrow, by our tests."], "caution": "Some of these results are doubtful; see the notes after them.", "structure": {"cell": {"a": 3.972, "c": 4.113}, "sites": [["Ba", "1a", 0, 0, 0], ["Ti", "1b", 0.5, 0.5, 0.4819], ["O", "1b", 0.5, 0.5, 0.0391], ["O", "2c", 0.5, 0, 0.5222]], "relaxed_in": "r²SCAN", "starting_structure": "a measured one from the Crystallography Open Database"}, "values": {"stable_charges": null, "transition_levels": null}, "ground_state": {"method": "r²SCAN", "program": "our DFT code", "energy_above_hull_meV_per_atom": 0, "magnetic_order": "none"}, "notes_on_the_results": {"notes": ["By its imaginary polar vibration the perfect crystal would distort at 0 K, and these numbers are for the undistorted form.", "The defect's levels aren't settled, since at a charge of −2 a run didn't finish or didn't settle. The study goes on without counting those runs of the defect, so none of the numbers below is settled. That leaves no calculated state at a charge of −2, though one there may be stable. It may lie far lower, so any formation energy below may be far too high, and any charge beyond those that were calculated is a guess.", "VASP then relaxed the perfect cell and four of the defect's structures in HSE06, on the same lattice. The perfect cell's atoms moved by up to 0.02 Å, which gained 0.09 eV, and the defect's structures were given the same moves beforehand. The valence-band top is the perfect cell's highest level, moved by r²SCAN's step from its k-point to the true top. The gap of 3.35 eV is HSE06's by our DFT code on r²SCAN's structure, plus the 0.04 eV by which relaxing widened it at the cell's k-point.", "As the Fermi level rises through the gap, the defect's charge goes from +2 to +1, then 0, then −1. (+2/+1) lies 0.80 eV above the valence-band top and 2.55 eV below the conduction-band bottom. (+1/0) lies 1.10 eV above the valence-band top and 2.25 eV below the conduction-band bottom. (0/−1) lies 1.11 eV above the valence-band top and 2.24 eV below the conduction-band bottom.", "Counting from the valence-band top, the study from r²SCAN's energies, in HSE06's gap of 3.31 eV on r²SCAN's structure, has (+2/+1) at 1.38 eV; (+1/−1) at 1.48 eV.", "At a charge of +2, it has 5 O at 1.65 to 1.81 Å, where Ti had 5 O at 1.79 to 2.00 Å. At a charge of +1, with one unpaired electron and 80% of the atoms' spin on one Cr, it has 4 O at 1.73 to 1.77 Å, where Ti had 5 O at 1.79 to 2.00 Å (of which 1 O is now 2.27 Å away). At a charge of 0, with two unpaired electrons and 93% of the atoms' spin on one Cr, it has 5 O at 1.78 to 2.13 Å, where Ti had 5 O at 1.79 to 2.00 Å. At a charge of −1, with three unpaired electrons and 98% of the atoms' spin on one Cr, it has 6 O at 1.97 to 2.18 Å, where Ti had 6 O at 1.79 to 2.32 Å.", "The defect's own relaxation in HSE06 gained 0.06 eV at +2, 0.11 eV at +1, 0.08 eV at 0 and 0.03 eV at −1.", "At a charge of 0 the defect can capture an electron from the conduction-band bottom, which frees 2.24 eV. Its luminescence isn't settled, since its levels aren't, so these numbers are only for information. The atoms then move, by 2.1 amu^½ Å in mass-weighted distance, and give 1.38 eV to phonons, so the emission peaks at 0.86 eV. Of that relaxation, 0.42 eV is the correction for the cell's size, mostly for the ions' polarisation beyond it. The motion and its forces are only those within the cell. By the forces that set off that motion, the phonons' mean energy is 75 meV, and so the Huang–Rhys factor is 18. That makes the band 0.76 eV wide at half its height in the cold, and 0.80 eV at 300 K. The two states' parabolas cross 0.13 eV up, which is the classical barrier to capture without light. Any error in HSE06's gap passes into these energies.", "At a charge of 0 at least one starting structure didn't settle, or rearranged the whole cell, and is left out. Where Cr has a partly filled d or f shell, its levels are less sure, since its starting structures and spins come from semilocal functionals, and a hybrid too can misplace such a shell.", "Another form of this crystal is 2 meV per atom lower, so this one may be unstable to a distortion that this supercell can't hold.", "No functional gave this defect settled charges or levels, so there are none to compare."]}, "run_times": {"this_property": ["Our DFT code, r²SCAN single point (5 atoms, 128 k-points): 5 s on 4 vCPUs (AMD EPYC).", "Our DFT code, HSE06 single point (5 atoms, 128 k-points): 11 s on 16 vCPUs (AMD EPYC).", "Our DFT code, r²SCAN single point with band energies (5 atoms, 250 k-points, bands at 4 k-points): 5 s on 4 vCPUs (AMD EPYC).", "Our DFT code, r²SCAN DFPT Γ-point phonons, permittivity and Born charges with their ground state (5 atoms, 250 k-points, further k-points of its own for the field's response): 31 s on 4 vCPUs (Intel Xeon).", "pydefect, finite-size charge corrections, 28 runs: 2 to 3 s each on 4 vCPUs, summing to 65 s.", "Its runs, timed or not, include those on the perfect crystal, and the semilocal search for the defect's structures."]}}